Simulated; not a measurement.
{"formula": "Ni3TeO6", "space_group": "R3", "property": "lattice thermal conductivity", "of": {"temperature_K": 600}, "method": {"name": "the phonons' Boltzmann equation with three-phonon, four-phonon and isotope scattering but none by spins, and wave-like tunnelling between branches, on forces from r²SCAN+U", "program": "The DFT code, phono3py 4.13 and FourPhonon 1.3, with our own scripts for the force constants", "known_error": "In our test of r²SCAN near 300 K on 44 crystals that are bonded in three dimensions, it lay typically 13% above single crystals' measured values and 50% above polycrystals', and one in ten was off by a factor of 2. None of those was a metal or a magnet, or held hydrogen."}, "notes": ["The conductivity is a mean over directions, for the perfect lattice as it is at 0 K, whether or not that survives to this temperature.", "The force constants were fitted to the forces in 70 randomly displaced supercells, with Born charges found by perturbation theory with PBEsol+U, on the crystal as relaxed in that, with a U of 6.2 eV on Ni.", "The forces are those of the antiferromagnetic state that was calculated, at 0 K. Heat that the spins carry is left out, and so is their scattering of phonons. That scattering would lower the lattice's part, above all where the spins are disordered. In our test at 300 K, MnF₂, MnO and MnTe, and NiO and Fe₂O₃ with a U, came out at 0.7 to 1.4 times their measured conductivities, but Cr₂O₃ at 3.4 times.", "The strongest bonds set the cubic forces' share, which says little of a loosely held atom.", "The carriers' medians are weighted by the heat that each mode carries, and that of the free path needn't be the product of the other two. These medians follow whichever modes still carry the heat, so more scattering can raise them.", "Branches are counted from the lowest at each wavevector.", "The phonons' mesh has 1,089 wavevectors, and a listed mode's share of the heat is that of all its equivalent wavevectors together. The modes nearest Γ also stand for the longer waves that the mesh misses, so their shares, and those of the lowest frequencies, depend on the mesh.", "Tunnelling between branches is in the conductivity, and is left out of the shares of the heat and of the medians.", "The grains' walls are taken to scatter every phonon. The values by axis within one grain have the bulk crystal's tunnelling.", "An element's sites are numbered in the order in which the structure lists them.", "The heat capacity and the diffusivity too are the vibrations' alone.", "Wavevectors q are in the reciprocal axes of the conventional cell.", "The values leave out spin–orbit coupling.", "The remaining notes are on the crystal's structure and ground state.", "In our tests on oxides of divalent Mn or Ni, the gap in r²SCAN with a U was mostly too narrow, by up to 1.8 eV.", "r²SCAN+U can choose the wrong magnetic order, or give one to a crystal that really has none."], "structure": {"cell": {"a": 5.117, "c": 13.805}, "sites": [["Ni", "3a", 0, 0, 0], ["Ni", "3a", 0, 0, 0.2026], ["Ni", "3a", 0, 0, 0.4933], ["Te", "3a", 0, 0, 0.694], ["O", "9b", 0.0309, 0.6916, 0.7641], ["O", "9b", 0.0406, 0.3706, 0.2694]], "relaxed_in": "r²SCAN+U (U = 2.4 eV on Ni)", "starting_structure": "a measured one from the Crystallography Open Database"}, "values": {"conductivity_W_per_m_K": 5.9, "conductivity_by_axis_W_per_m_K": {"a": 5.9, "b": 5.9, "c": 5.8}, "isotopically_pure_conductivity_W_per_m_K": 5.9, "conductivity_in_100_nm_grains_W_per_m_K": 4.2, "conductivity_by_axis_within_one_100_nm_grain_W_per_m_K": {"a": 4.2, "b": 4.2, "c": 4.1}, "frequency_below_which_heat_is_carried_in_100_nm_grains_cm-1": {"50%": 95, "90%": 183}, "percent_of_heat_by_the_lowest_three_branches_in_100_nm_grains": 86, "lattice_thermal_diffusivity_mm2_per_s": 1.6, "isochoric_heat_capacity_MJ_per_m3_K": 3.67, "heat_carriers": {"median_free_path_nm": 25, "median_speed_km_per_s": 3.5, "median_lifetime_ps": 6.5, "percent_of_heat_capacity_that_carries_half_the_heat": 0.68}, "frequency_below_which_heat_is_carried_cm-1": {"50%": 80, "90%": 156}, "percent_of_heat_by_frequency_cm-1": {"0 to 50": 26, "50 to 75": 21, "75 to 100": 17, "100 to 125": 16, "125 to 150": 8, "150 to 175": 3, "175 to 200": 2, "200 to 225": 2, "over 225": 4}, "percent_of_heat_by_branch": {"1": 24, "2": 35, "3": 31, "4": 2, "5": 1, "6": 1, "7 to 30": 6}, "modes_that_carry_the_most_heat": [{"branch": 3, "at": "q = (1/11, 0, 0)", "equivalent_wavevectors": 6, "frequency_cm-1": 48, "speed_km_per_s": 6.9, "lifetime_ps": 24, "percent_of_heat": 7.5}, {"branch": 2, "at": "q = (1/11, 0, 1/3)", "equivalent_wavevectors": 6, "frequency_cm-1": 39, "speed_km_per_s": 3.6, "lifetime_ps": 43, "percent_of_heat": 3.8}, {"branch": 3, "at": "q = (0, 0, 1/3)", "equivalent_wavevectors": 2, "frequency_cm-1": 53, "speed_km_per_s": 6.4, "lifetime_ps": 29, "percent_of_heat": 3.5}, {"branch": 2, "at": "q = (1/11, 0, 0)", "equivalent_wavevectors": 6, "frequency_cm-1": 26, "speed_km_per_s": 3.7, "lifetime_ps": 33, "percent_of_heat": 2.9}, {"branch": 1, "at": "q = (1/11, 0, 0)", "equivalent_wavevectors": 6, "frequency_cm-1": 25, "speed_km_per_s": 3.7, "lifetime_ps": 32, "percent_of_heat": 2.8}, {"branch": 1, "at": "q = (0, 1/11, 1/3)", "equivalent_wavevectors": 6, "frequency_cm-1": 39, "speed_km_per_s": 3.6, "lifetime_ps": 28, "percent_of_heat": 2.5}, {"branch": 2, "at": "q = (0, 1/11, 1/3)", "equivalent_wavevectors": 6, "frequency_cm-1": 40, "speed_km_per_s": 3.7, "lifetime_ps": 26, "percent_of_heat": 2.3}, {"branch": 3, "at": "q = (1/11, 1/11, 0)", "equivalent_wavevectors": 6, "frequency_cm-1": 82, "speed_km_per_s": 6.6, "lifetime_ps": 8.9, "percent_of_heat": 2.0}], "heat_capacity_weighted_anharmonic_linewidth_percent_of_frequency": 2.8, "cubic_forces_at_classical_thermal_displacements_percent_of_harmonic": 20, "four_phonon_percent_of_heat_carrying_phonons_scattering": 7, "tunnelling_percent_of_conductivity": 6}, "ground_state": {"method": "r²SCAN+U", "program": "dft", "energy_above_hull_meV_per_atom": 0, "magnetic_order": "antiferromagnetic"}, "notes_on_the_results": {"notes": ["The conductivity would be 7% higher without four-phonon scattering, and unchanged in the relaxation-time approximation.", "Our own correction for the longest sound waves, which phono3py's mesh samples poorly, gives 12% of the conductivity.", "Tunnelling isn't calculated again for the mean values without four-phonon scattering, with one isotope of each element and in grains, but is held at 0.36 W/(m K).", "By the fitted force constants, the lowest optical mode at Γ is 174 cm⁻¹, moving the atoms mostly along c, with 80% of its kinetic energy on Ni (34% on Ni1 and 28% on Ni2) and 17% on Te; and the lowest mode of the waves that double the cell, at q = (0, 0, 3/2), is 109 cm⁻¹, moving the atoms mostly perpendicular to c, with 47% of its kinetic energy on Te, 32% on Ni (24% on Ni1) and 22% on O (13% on O1).", "A separate calculation of its harmonic spectrum, by frozen waves, found no imaginary mode at its own wavevectors."]}, "run_times": {"this_property": ["Drawing of randomly displaced supercells: 2 s on 4 vCPUs (AMD EPYC).", "r²SCAN+U single point, 74 runs (spin-polarised): from 15 s (60 atoms, 6 k-points) to 83 s (60 atoms, 2×2×2 k-mesh) on 16 vCPUs, summing to 50 min.", "PBEsol+U single point (20 atoms, 49 k-points, spin-polarised): 16 s on 4 vCPUs (AMD EPYC).", "PBEsol+U single point (20 atoms, 242 k-points, spin-polarised): 14 s on 16 vCPUs (AMD EPYC).", "PBEsol+U relaxation (20 atoms, 49 k-points, spin-polarised, 5 steps): 10 s on 16 vCPUs (AMD EPYC).", "PBEsol+U single point with band energies, 3 runs (20 atoms, 242 k-points, spin-polarised): from 18 s (bands at 18 k-points) to 31 s (bands at 47 k-points) on 16 vCPUs (AMD EPYC), summing to 67 s.", "PBEsol+U DFPT permittivity and Born charges with their ground state (20 atoms, 81 k-points, 200-point k-mesh for the field's response in a reduced basis, spin-polarised): 4.2 min on 16 vCPUs (AMD EPYC).", "phono3py and FourPhonon, phonon Boltzmann transport with three-phonon scattering and randomly sampled four-phonon processes, after a fit of force constants to given forces (10 atoms, 1,089 three-phonon q-points): 5.0 min on 16 vCPUs (AMD EPYC).", "Together these used 16 vCPU-hours."]}}